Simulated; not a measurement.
{"property": "capture of carriers at a defect's level", "host": "4H-SiC", "formula": "SiC", "space_group": "P6_3mc", "defect": "P on a site of C next to an interstitial N", "symbol": "P_C–N_i", "level": "(+1/0)", "lies_on": "the quasi-cubic site of C", "series": ["Capture at the levels of P_C–N_i in 4H-SiC", "Capture at the (+1/0) level of P_C in 4H-SiC, alone and with a neighbouring defect", "Capture at the (+1/0) level of N_i in 4H-SiC, alone and with a neighbouring defect"], "method": "Every value is calculated by DFT, and not measured, in our plane-wave PAW DFT code. Each is under its method's name: the screened hybrid HSE06; DD-r²SCAN, which is r²SCAN with a share of 1/ε∞ = 0.151 of unscreened exact exchange; the middle-range hybrid HISS; or plain r²SCAN, whose gap is too narrow. The cell has 160 sites, on r²SCAN's lattice, with a shifted 2×2×2 k-mesh and smooth cutoffs centred on 480 eV (HSE06 and HISS) and 510 eV (DD-r²SCAN and r²SCAN). Each charge's start came from a search of many sites, shapes and spins in r²SCAN and HSE06, on an earlier build, or from further HSE06 relaxations that bettered it. HSE06 relaxed those starts. To find two states that a downhill path joins, one charge's structure is then given the other charge and relaxed. Each method relaxed both states at those spins, and followed each along the line through the minima, with closed shells kept unpolarised. Lower electronic states were searched for at both minima's structures, and not at the other points. The points take a looser SCF tolerance than the default, which moved a test's energy by under 0.2 meV. Where the carrier leaves its orbital on the defect, the difference of the two curves is extended as a straight line. Levels have Kumagai and Oba's correction (Phys. Rev. B 89, 195205), and count from that method's own band edges. The ions beyond the cell are added, as a second vibration that a point charge displaces, to the relaxation energies, Huang–Rhys factors, light, barriers and cross-sections. Cross-sections follow Alkauskas, Yan and Van de Walle (Phys. Rev. B 90, 075202), on each method's anharmonic curves. All take HSE06's electron–phonon coupling with the bands within 26 meV of the edge, uncorrected for the cell's charge, and a point charge's Sommerfeld factor at HSE06's harmonic mean mass. That analysis is by our own code. There is no spin–orbit coupling, dispersion term, vibrational entropy or narrowing of the gap by vibrations.", "lab_check": {"result": "This kind missed most of the marks that were set before it was compared with measurements. Only its levels passed. The figures are HSE06's, mostly for Si, Ge and GaN, and no gate oxide or silicon nitride was checked.", "levels": "Passed in HSE06 and DD-r²SCAN, and missed in the other two. 55 of 57 were found, and missed by 0.13 eV on average (10% of the gap), and by up to 0.67. DD-r²SCAN's missed by 0.13, HISS's by 0.18 and r²SCAN's by 0.28. Differences within a host missed by 0.14 eV, which is 90% of their mean size, though those over 0.2 eV had the right sign in 93% of pairs. The only three in oxides (Ga₂O₃ and ZnO) were all about 0.4 eV too shallow (34 to 71% of their depth). HSE06's gaps of GaN and AlN are 8% too narrow, and the other hybrids' 5 to 16% too wide. Oxides' gaps may be further off.", "relaxation_energies": "Missed. 20 were too large by 0.17 eV on average (53% of the measured mean), as an offset and not a factor, and the other hybrids' were larger still. In GaN about 0.07 eV of that comes from how the measured ones are defined. Changes within a host were good to 28%, and those over 0.1 eV had the right sign in 96% of pairs. Ten phonon energies were 37% too low, largely as they leave out the ions beyond the cell.", "light": "Missed. All 16 energies were too low, by 0.45 eV on average (17%; DD-r²SCAN's missed by 12% and HISS's by 11%) and by up to 1.3 in ZnO, though changes over 0.2 eV within a host all had the right sign. Ten widths in GaN were within 11% on average, but their order was unreliable.", "cross_sections": "Missed badly. 30 of 44 got a value. The 16 that release under three times their relaxation energy were off by a median factor of 10, and by up to 10⁵. The other 14 were off by a median factor of about 6,000, and by up to 10¹⁰ or more, nearly all too low, as were all 7 at attractive centres.", "barriers": "Missed. The cross-sections' own had a value for only 11, which missed by 0.02 eV on average, or as much as their size. Of the 16 classical barriers on the curves, 8 were under 0.1 eV, and the rest were 0.12 to 2.3 eV. So a high barrier or a small cross-section here doesn't show that the real capture is slow."}, "known_error": "A random sample, of 69 levels of 25 defects, was repeated in HSE06 in a cell about twice as large, at one k-point. In gaps over 2 eV the levels moved by 0.3% of the gap on average, the relaxation energies by 1.5% of their mean and the barriers by 5% of theirs. In narrower gaps those were 1.3%, 7% and 27%, the last mostly in a few cases. Cross-sections typically moved under twofold, but at worst by over 10⁵ (in Ge). By the later, fuller set of those repeats, about one in nine distances between the minima, and one in seven Huang–Rhys factors, moved by 10% or more. Searching 26 crossings in all coordinates changed their barriers by about 20% of their mean, and lowered 5 by over 0.1 eV. In a small cell, VASP's HSE06 repeated 172 sums of the two relaxation energies to 0.3% of their mean in the wider gaps, and to 0.5% in the narrower. In one more it ended in another electronic state, and was 55% higher. A barrier that rests on an extended curve is rough. Searching 61 defects again, with three times the random moves, found a lower state at 7 of their 183 stable charges (4%).", "definitions": "Q is the mass-weighted distance along the straight line from the higher charge's minimum (x = 0) to the lower's (x = 1). A charge's relaxation energy is its energy at the other's structure above its own minimum. Its phonon energy is from the cell's curvature along Q about that minimum, and its Huang–Rhys factor counts the phonons in its relaxation. A barrier on the curves is the least classical energy at which the two states meet, with the carrier at its band's edge. Tunnelling or a crossing off the line can make a real activation energy far lower, and a repulsive centre's field adds to it. Marcus's is (released − λ)²/4λ, for the mean relaxation energy λ, where the two are within twofold. A capture is inverted if it releases more than the final charge's relaxation energy. Light's energies are vertical ones, between the level and that band's edge. They're given where they lie in the gap and both charges keep the carrier on the defect, and don't show that it glows. A width is at half height, for a Gaussian. It takes one vibration along the line for all those in the cell, and so is narrower than they would give wherever soft and stiff ones both take part. A cross-section is for direct capture by many phonons alone, into one final structure, and is the coefficient over √(3kT/m), with the density-of-states mass. It leaves out capture through excited or hydrogen-like states, other vibrations, Auger capture and light, so a real one can be far larger. The carrier is taken to be in its band, though many oxides trap holes by themselves. A host's atom between the sites, with an empty site beside it, has sometimes just swung aside by about 1 Å, with its bonds whole. A small v is a vacancy.", "notes_with_values_in_HSE06_unless_they_name_another_method": ["Some of these results are doubtful; see the notes after them."], "band_gap_eV": {"HSE06": 3.14, "DD-r²SCAN": 3.5, "HISS": 3.68, "r²SCAN": 2.61}, "level_above_valence_band_eV": {"HSE06": 0.89, "DD-r²SCAN": 1.12, "HISS": 1.27, "r²SCAN": 0.58}, "distance_between_the_minima_u½Å": {"HSE06": 4.05, "DD-r²SCAN": 4.08, "HISS": 4.1, "r²SCAN": 4.06}, "longest_move_of_an_atom_Å": {"HSE06": 0.53, "DD-r²SCAN": 0.53, "HISS": 0.53, "r²SCAN": 0.53}, "part_of_each_relaxation_energy_from_ions_beyond_the_cell_eV": 0.09, "states": [{"charge": 1, "net_spin_μB": 1, "structure_in_HSE06": "One P lies on a 4-fold site of C, with 4 Si at 2.16 to 2.27 Å. One N lies 0.88 Å from a 4-fold site of C, with 1 C at 1.40 Å and 3 Si at 1.77 to 1.95 Å. Those two atoms are 4.20 Å apart. Of the host's other atoms, these have drawn apart: Si–C from 1.89 to 2.53 Å and Si–C from 1.89 to 2.47 Å.", "relaxation_energy_eV": {"HSE06": 0.71, "DD-r²SCAN": 0.8, "HISS": 0.91, "r²SCAN": 0.67}, "phonon_energy_meV": {"HSE06": 50, "DD-r²SCAN": 51, "HISS": 53, "r²SCAN": 49}, "Huang_Rhys_factor": {"HSE06": 13.0, "DD-r²SCAN": 15.0, "HISS": 16.0, "r²SCAN": 12.0}}, {"charge": 0, "net_spin_μB": 0, "structure_in_HSE06": "One P lies on a 4-fold site of C, with 4 Si at 2.15 to 2.31 Å. One N lies between the sites, with 1 C at 1.41 Å and 2 Si at 1.63 to 1.77 Å. Those two atoms are 4.06 Å apart. Of the host's other atoms, these have drawn apart: Si–C from 1.89 to 2.81 Å.", "relaxation_energy_eV": {"HSE06": 1.82, "DD-r²SCAN": 1.82, "HISS": 1.91, "r²SCAN": 1.74}, "phonon_energy_meV": {"HSE06": 63, "DD-r²SCAN": 64, "HISS": 66, "r²SCAN": 62}, "Huang_Rhys_factor": {"HSE06": 28.0, "DD-r²SCAN": 28.0, "HISS": 28.0, "r²SCAN": 27.0}}], "electron_capture": {"reaction": "P_C–N_i(+1) + e⁻ → P_C–N_i(0)", "centre": "attractive", "energy_released_eV": {"HSE06": 2.25, "DD-r²SCAN": 2.38, "HISS": 2.41, "r²SCAN": 2.03}, "barrier_on_the_curves_eV": {"HSE06": "not found, as the level stops moving", "DD-r²SCAN": "not found, as the level stops moving", "HISS": "not found, as the level stops moving", "r²SCAN": "not found, as the level stops moving"}, "emitted_light_eV": {"HSE06": 0.43, "DD-r²SCAN": 0.56, "HISS": 0.51, "r²SCAN": 0.29}, "absorbed_light_that_frees_the_carrier_eV": {"HSE06": 2.95, "DD-r²SCAN": 3.18, "HISS": 3.33}, "no_cross_section": "The curves give none."}, "hole_capture": {"reaction": "P_C–N_i(0) + h⁺ → P_C–N_i(+1)", "centre": "neutral", "energy_released_eV": {"HSE06": 0.89, "DD-r²SCAN": 1.12, "HISS": 1.27, "r²SCAN": 0.58}, "barrier_on_the_curves_eV": {"HSE06": 0.05, "r²SCAN": 0.01}, "emitted_light_eV": {"HSE06": 0.19, "DD-r²SCAN": 0.32, "HISS": 0.35}, "absorbed_light_that_frees_the_carrier_eV": {"HSE06": 2.71, "DD-r²SCAN": 2.94, "HISS": 3.17, "r²SCAN": 2.32}, "doubts_on_the_cross_section": "With the coupling at P_C–N_i(0) instead, HSE06 gives 1.1e-16 cm². A value over 2.6e-14 cm² passes what s-wave scattering allows at 300 K, so it only shows that the capture is very fast.", "direct_multiphonon_cross_section_at_300_K_cm²": {"HSE06": 3.2e-14, "DD-r²SCAN": 9.5e-15, "HISS": 7.6e-15, "r²SCAN": 8.2e-14}, "its_range_among_the_hybrids_in_decades": 0.6, "in_HSE06": {"coupling_eV_per_u½Å": 0.032, "coupling_taken_at": "P_C–N_i(+1)", "Sommerfeld_factor_at_300_K": 1.0, "coefficient_at_300_K_cm³_per_s": 2.9e-07, "cross_section_cm²": {"150 K": 4.4e-14, "450 K": 2.8e-14}, "its_activation_energy_near_300_K_eV": -0.01}}, "agreement_between_methods": {"the_level_lies": {"in the gap's lower half": "HSE06, DD-r²SCAN, HISS and r²SCAN"}, "the_electron's_capture_is": {"inverted": "HSE06, DD-r²SCAN, HISS and r²SCAN"}, "the_hole's_capture_is": {"inverted": "HSE06, DD-r²SCAN and HISS", "not inverted": "r²SCAN"}, "range_of_λ_among_the_hybrids_as_percent_of_its_mean": 11}, "atoms_in_HSE06": {"orbital_that_takes_the_carrier": "By Löwdin's projections at x = 0.4 and one k-point, which can make like atoms differ, it has 44% on C1 (mostly p), 15% on N1 (mostly p) and 6% on C3 (mostly p), and 6% on the half of the atoms that is furthest from the defect.", "bonds_and_near_distances_that_change_most_Å_from_+1_to_0": ["Si2–C1 2.472 → 1.856", "Si2–N1 1.779 → 2.301", "Si3–N1 1.954 → 1.769", "Si1–N1 1.770 → 1.635", "Si8–C3 1.923 → 1.843", "C2–Si7 1.924 → 1.859"], "columns": "atom | place at x = 0, in Å from the defect's middle | move to x = 1, in Å | moments at x = 0 and 1, in μB | Bader charges likewise", "nearest_atoms": ["P1 | 0.01 0.25 2.08 | -0.01 -0.01 -0.03 | 0.00 0.00 | -2.06 -2.04", "N1 | -0.01 -0.25 -2.08 | -0.47 0.22 0.11 | 0.10 0.00 | -2.09 -2.01", "C1 | 0.03 0.72 -3.09 | 0.37 -0.24 0.14 | 0.50 0.00 | -1.10 -1.73", "Si1 | -1.68 -0.85 -2.06 | -0.21 0.00 0.04 | 0.03 0.00 | 2.93 2.95", "Si2 | 1.68 -0.82 -2.07 | 0.06 0.22 -0.18 | 0.03 0.00 | 2.93 2.88", "Si3 | 0.00 0.20 -0.18 | -0.11 -0.02 -0.07 | 0.01 0.00 | 2.87 2.89", "Si4 | -1.71 1.24 2.94 | 0.00 -0.01 -0.01 | 0.00 0.00 | 2.79 2.79", "Si5 | 1.73 1.24 2.93 | -0.01 -0.01 -0.02 | 0.00 0.00 | 2.79 2.78", "Si6 | 0.01 -1.73 2.94 | 0.00 0.01 -0.01 | 0.00 0.00 | 2.79 2.79", "C2 | -3.02 0.23 -2.80 | -0.16 -0.01 -0.01 | 0.01 0.00 | -2.84 -2.89", "C3 | 3.03 0.25 -2.80 | 0.21 0.04 -0.03 | 0.01 0.00 | -2.83 -2.90", "Si7 | -4.61 -0.64 -2.17 | -0.08 0.00 0.00 | 0.00 0.00 | 2.84 2.86", "Si8 | 4.62 -0.63 -2.16 | 0.08 0.00 -0.01 | 0.00 0.00 | 2.84 2.87"]}, "curves_in_HSE06": {"columns": "x | Q in u½Å | the cell's energy in eV above its own minimum, of P_C–N_i(+1) | of P_C–N_i(0). Brackets mark a point that the curve leaves out, as one charge's electrons are changing their state there or before it, and a dash one that wasn't obtained.", "points": ["-0.58 | -2.34 | 2.612 | 3.882", "-0.44 | -1.78 | 1.412 | 2.831", "-0.30 | -1.22 | 0.610 | 2.172", "-0.23 | -0.91 | 0.325 | 1.956", "0.00 | 0.00 | 0.000 | 1.729", "0.20 | 0.81 | 0.142 | 1.668", "0.40 | 1.62 | 0.336 | 1.382", "0.60 | 2.43 | 0.399 | 0.843", "0.80 | 3.24 | 0.415 | 0.268", "1.00 | 4.05 | 0.616 | 0.000", "1.15 | 4.67 | 1.091 | 0.208", "1.26 | 5.09 | 1.630 | 0.619", "1.37 | 5.57 | (2.472) | 1.419", "1.49 | 6.06 | – | 2.623"]}, "host_crystal": {"primitive_cell_Å": ["3.0779 0.0000 0.0000", "-1.5390 2.6655 0.0000", "0.0000 0.0000 10.0772"], "supercell_matrix": [[0, 4, 0], [2, -1, -1], [-5, -2, 0]], "nearest_image_Å": 12.3, "means_over_directions_in_r²SCAN": {"optical_permittivity": 6.64, "static_permittivity": 10.0, "mean_longitudinal_optical_phonon_meV": 121}, "masses_of_one_band_and_valley_in_HSE06": {"electron": {"density_of_states": 0.35, "harmonic_mean": 0.34}, "hole": {"density_of_states": 1.6, "harmonic_mean": 0.68}}}, "notes_on_the_results": {"notes_with_values_in_HSE06_unless_they_name_another_method": ["When the lowest P_C–N_i(0) was given a hole, it relaxed to a state 0.20 eV above the lowest P_C–N_i(+1).", "In HSE06, DD-r²SCAN, HISS and r²SCAN the level stops moving along the line before it reaches the conduction band. An excited state, which an extended curve may follow, or other motions could still take it there, so this doesn't show that electrons are captured slowly.", "In DD-r²SCAN and HISS the carrier changes its orbital on the defect between the minima. The curves keep to one orbital, so barriers beyond that change are less sure.", "At the charge +1 the two parts aren't bonded to each other, but lie on opposite sides of one Si.", "At the charge 0 the two parts aren't bonded to each other, but lie on opposite sides of one Si."]}, "run_times": ["HSE06 relaxation and search for lower electronic states in our DFT code, 4 runs (161 atoms): 24 to 29 s each on one H100.", "HSE06 in our DFT code: both charges' relaxations, the points of both curves, and the searches for lower electronic states (161 atoms): 227 s on one H100.", "HSE06 relaxation of the perfect supercell, and band edges in the primitive cell, in our DFT code (160 atoms): 14 s on one H200.", "HSE06 electron–phonon couplings with the band edges in our DFT code (161 atoms): 144 s on one H100.", "DD-r²SCAN in our DFT code: both charges' relaxations, the points of both curves, and the searches for lower electronic states (161 atoms): 269 s on one H100.", "DD-r²SCAN relaxation of the perfect supercell, and band edges in the primitive cell, in our DFT code (160 atoms): 15 s on one H200.", "HISS in our DFT code: both charges' relaxations, the points of both curves, and the searches for lower electronic states (161 atoms): 292 s on one H100.", "HISS relaxation of the perfect supercell, and band edges in the primitive cell, in our DFT code (160 atoms): 38 s on one H200.", "r²SCAN in our DFT code: both charges' relaxations, the points of both curves, and the searches for lower electronic states (161 atoms): 1,632 s on 32 vCPUs (AMD EPYC 9755).", "r²SCAN relaxation of the perfect supercell, and band edges in the primitive cell, in our DFT code (160 atoms): 17 s on 32 vCPUs (AMD EPYC)."]}